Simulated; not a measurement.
{"formula": "V4O3F9", "space_group": "P1", "property": "magnetic ground state among collinear orders", "method": {"name": "r²SCAN+U (U = 1 eV on V)", "program": "dft", "known_error": "On oxides and halides with a U in our tests, it told rightly whether a magnet has a net moment or is an antiferromagnet in 158 of 184, missed measured ordered moments by 0.3 μB on average, and gave an order to 10 of 11 that really have none. Its competing phases and elements may have used any of our builds. Put on one zero, their energies agreed within 0.13 meV per atom in nine of ten, but about one magnetic run in fifty ended in another state."}, "notes": ["The moments are spins alone, and a site's is that within a sphere whose radius is about 0.4 of its atom's shortest bond.", "A label such as V1 counts that element's sites, in the structure's order.", "In our tests on five chlorides and bromides, the gap in r²SCAN with a U was up to 1.5 eV too narrow. We have tested no fluoride, whose gap may be several eV too narrow."], "caution": "Some of these results are doubtful; see the notes after them.", "structure": {"cell": {"a": 5.102, "b": 5.323, "c": 7.399, "alpha": 92.54, "beta": 90.24, "gamma": 90.41}, "sites": [["V", "1a", 0, 0, 0], ["V", "1a", 0.0041, 0.0253, 0.5094], ["V", "1a", 0.4733, 0.4812, 0.0022], ["V", "1a", 0.5137, 0.5166, 0.4974], ["O", "1a", 0.1862, 0.2718, 0.5431], ["O", "1a", 0.251, 0.1877, 0.9661], ["O", "1a", 0.758, 0.7006, 0.4629], ["F", "1a", 0.0771, 0.9611, 0.2556], ["F", "1a", 0.1745, 0.6834, 0.9466], ["F", "1a", 0.2613, 0.7737, 0.5663], ["F", "1a", 0.3735, 0.4964, 0.2537], ["F", "1a", 0.5776, 0.4737, 0.7531], ["F", "1a", 0.6866, 0.7894, 0.0446], ["F", "1a", 0.6829, 0.196, 0.4457], ["F", "1a", 0.7679, 0.282, 0.0634], ["F", "1a", 0.8679, -0.0032, 0.7523]], "relaxed_in": "r²SCAN+U (U = 1 eV on V)", "starting_structure": "a calculated one from the Alexandria database"}, "values": {"magnetic_order": "ferrimagnetic", "kind_of_order_is_decided_in_this_method": true, "net_moment_μB_per_formula_unit": 3.0, "magnetisation_T": 0.17, "site_moments_μB": {"V1": 0.89, "V2": -0.74, "V3": 1.45, "V4": 0.74, "O1": 0.12, "O2": -0.19, "O3": -0.12}, "list_of_orders": [{"order": "the ground state's order (spins opposed in none of the V1–V3 pairs at 3.51 Å, all of the V2–V4 pairs at 3.64 Å, all of the V1–V2 pairs at 3.64 Å, none of the V3–V4 pairs at 3.67 Å and all of the bridged V2–V4 pairs at 3.67 Å)", "energy_meV_per_magnetic_atom": -2.3}, {"order": "spins opposed in none of the V1–V3 pairs at 3.51 Å, all of the V2–V4 pairs at 3.64 Å, none of the V1–V2 pairs at 3.64 Å, none of the V3–V4 pairs at 3.67 Å and all of the bridged V2–V4 pairs at 3.67 Å", "energy_meV_per_magnetic_atom": -0.9}, {"order": "spins opposed in none of the V1–V3 pairs at 3.51 Å, all of the V2–V4 pairs at 3.64 Å, all of the V1–V2 pairs at 3.64 Å, all of the V3–V4 pairs at 3.67 Å and all of the bridged V2–V4 pairs at 3.67 Å", "energy_meV_per_magnetic_atom": -0.6}, {"order": "parallel spins", "energy_meV_per_magnetic_atom": 0}, {"order": "spins opposed in all of the V1–V3 pairs at 3.51 Å, all of the V2–V4 pairs at 3.64 Å, all of the V1–V2 pairs at 3.64 Å, all of the V3–V4 pairs at 3.67 Å and all of the bridged V2–V4 pairs at 3.67 Å", "energy_meV_per_magnetic_atom": 27}]}, "ground_state": {"method": "r²SCAN+U", "program": "dft", "energy_above_hull_meV_per_atom": 16}, "notes_on_the_results": {"notes": ["By their coarse meshes of k-points, the list's energies can be several meV off.", "Another structure of this formula, one from the Materials Project in space group P1 too but with its atoms arranged differently, lies 16 meV per atom below the crystal.", "Spins are parallel out to 3.51 Å, and opposed in all of the V2–V4 pairs at 3.64 Å and in all of the V1–V2 pairs at 3.64 Å. The pairs that O or F bridges at over 140° are V–O–V at 3.51 Å (157°) and 3.67 Å (156°), half opposed; and V–F–V at 3.67 to 3.84 Å (143 to 153°), 2/7 opposed.", "This is the lowest state found from 39 collinear starts. The list's distances and energies, per V, are from rougher runs with fewer k-points, on the structure relaxed from parallel spins. With the full k-points, and relaxed only where that promised a gain, this state lies 2.3 meV per V below parallel spins. Relaxing this order promised next to no gain, so its structure is the one to which the parallel start relaxed. The list leaves out further states, from −0.2 up.", "The electrons with a U may settle in several states, and this is the lowest that a search found in this cell."]}}